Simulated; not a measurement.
{"property": "how strain changes a hop's barrier", "host": "zinc-blende GaP", "formula": "GaP", "defect": "an interstitial Pd", "symbol": "Pd_i", "method": "Plane-wave PAW DFT, in a supercell of 256 sites with one k-point away from Γ, Gaussian smearing of 0.01 eV and no symmetry, at 0 K and without vibrations, dispersion or spin–orbit coupling. The starts are the lowest form and the highest saddle of the lowest path for long-range travel that a search with elastic bands had found in r²SCAN, without strain and with an older build. r²SCAN relaxed the atoms to 0.005 eV/Å without strain, and to 0.01 at each strain of the series. The saddle, to twice those forces, came from a minimum-mode search that tested its curvature and order once but not its ends, and was mostly followed by relaxations across that mode and our own Newton steps along it. HSE06 and PBEsol each moved the atoms again, without strain. Each method has its own lattice and elastic constants, and its cutoff's middle is 450 eV in r²SCAN, 390 eV in HSE06 and 390 eV in PBEsol. Each relaxed cell was searched for lower electronic states. A strained one starts from the unstrained structure and magnetic order, so another form may come lower under strain. Dipoles come from the stress less the perfect supercell's, averaged over the defect's own symmetry.", "known_error": "This kind missed its check against measurements. The main methods missed five measured migration volumes, all small, by 93% of their mean size on average. Only one was in a host with a gap, germanium, where r²SCAN has the right sign but over twice the size. No saddle's anisotropy was checked. A migration volume can depend on the supercell's size, mostly in oxides and Ge. In r²SCAN a larger supercell changed 13 of 77 migration volumes by over 10% and 0.5 Å³, with a median of 19% among those. Ten of them were among the 32 in oxides, and two among the five in Ge.", "definitions": "Strain and stress are positive in tension. The conventional cell's a lies along x and its b in the plane of x and y, and tensors are listed as xx, yy, zz, yz, xz and xy. The elastic dipole is minus the formation energy's slope in the strain, with the atoms' chemical potentials fixed. The relaxation volume is that energy's slope in the pressure, where 1 Å³ is 6.24 meV/GPa. It's the crystal's change of volume at a fixed number of sites. An atom's listed neighbours are only its nearest, and may leave out bonds that are over about a tenth longer. The barrier is the saddle's energy over the lowest form's, which needn't lie beside it, and leaves out the defect's formation. The migration dipole is the saddle's less the mean over the lowest form's orientations, and a positive migration volume means that pressure raises the barrier. Under biaxial strain the crystal is a film on the named plane with a free face, and under uniaxial stress a bar along the named direction with free sides, both by linear elasticity. Slopes are for the printed orientation under each equivalent plane or direction. The series takes at each sign the one that lowers the energy most, as if the defect could turn, and does so for the form and the saddle separately, so it gives the easiest copy of this hop, which needn't be enough for long-range travel. The barrier's slopes hold only while a strain splits the lowest form's orientations by less than kT.", "notes": ["This charge needn't be the stable one at a given Fermi level."], "host_crystal": {"space_group": "F-43m", "a_b_c_Å": {"r²SCAN": [5.452, 5.452, 5.452], "HSE06": [5.465, 5.465, 5.465], "PBEsol": [5.438, 5.438, 5.438]}, "volume_per_atom_Å3": {"r²SCAN": 20.26, "HSE06": 20.4, "PBEsol": 20.1}, "bulk_modulus_GPa": {"r²SCAN": 88, "HSE06": 88, "PBEsol": 85}, "elastic_constants_in_r²SCAN_GPa": {"C11": 142, "C12": 61, "C44": 73}, "band_gap_eV": {"r²SCAN": 1.85, "HSE06": 2.27, "PBEsol": 1.46}, "gap_under_pressure_meV_per_GPa": {"r²SCAN": -19.1, "HSE06": -20.1, "PBEsol": -21.1}}, "lowest_form": {"charge": 0, "net_spin_μB": 0, "structure_in_r²SCAN": {"point_group_within_0.04_Å": "-43m", "in_words": "One Pd lies between the sites, with 4 P at 2.47 Å and 6 Ga at 2.75 to 2.76 Å.", "nearest_atoms_Å": ["Pd 0.00 0.00 0.00", "P -1.42 -1.43 1.43", "P 1.43 1.42 1.43", "P 1.43 -1.43 -1.42", "P -1.43 1.42 -1.43", "Ga 0.00 0.00 -2.75", "Ga -2.75 0.00 0.00", "Ga 0.00 2.75 0.00", "Ga 0.00 0.00 2.76", "Ga 0.00 -2.76 0.00", "Ga 2.76 0.00 0.00"]}, "Bader_charges_and_volumes_in_r²SCAN": "Pd -0.21 e and 17.4 Å³; the perfect host's Ga +0.92 e and 14.7 Å³; the perfect host's P -0.92 e and 25.8 Å³", "elastic_dipole_eV": {"r²SCAN": [5.5, 5.5, 5.5, 0.0, 0.0, 0.0], "HSE06": [5.3, 5.3, 5.3, 0.0, 0.0, 0.0], "PBEsol": [5.0, 5.0, 5.0, 0.0, 0.0, 0.0]}, "relaxation_volume_Å3": {"r²SCAN": 10.0, "HSE06": 9.7, "PBEsol": 9.5}}, "saddle": {"charge": 0, "net_spin_μB": 0, "structure_in_r²SCAN": {"point_group_within_0.04_Å": "mm2", "in_words": "One Pd lies between the sites, with 4 Ga at 2.43 to 2.57 Å, 1 P at 2.53 Å and 4 P at 2.78 Å.", "nearest_atoms_Å": ["Pd 0.00 0.00 0.00", "Ga 1.21 1.49 -1.49", "Ga 1.21 -1.49 1.49", "P 2.53 0.00 0.00", "Ga -1.65 1.39 1.39", "Ga -1.65 -1.39 -1.39", "P -0.24 -2.77 0.02", "P -0.24 2.77 -0.02", "P -0.24 -0.02 2.77", "P -0.24 0.02 -2.77"]}, "Bader_charges_and_volumes_in_r²SCAN": "Pd -0.17 e and 16.8 Å³", "elastic_dipole_eV": {"r²SCAN": [7.3, 7.0, 7.0, -1.6, 0.0, 0.0], "HSE06": [7.0, 6.7, 6.7, -1.4, 0.0, 0.0], "PBEsol": [6.7, 6.2, 6.2, -1.6, 0.0, 0.0]}, "relaxation_volume_Å3": {"r²SCAN": 12.9, "HSE06": 12.4, "PBEsol": 12.0}}, "hop": {"largest_moves_between_its_ends": "Pd by (0.0, 2.7, 2.7) Å", "barrier_eV": {"r²SCAN": 0.4, "HSE06": 0.4, "PBEsol": 0.44}, "migration_dipole_eV": {"r²SCAN": [1.8, 1.5, 1.5, -1.6, 0.0, 0.0], "HSE06": [1.7, 1.4, 1.4, -1.4, 0.0, 0.0], "PBEsol": [1.6, 1.2, 1.2, -1.6, 0.0, 0.0]}, "migration_volume_Å3": {"r²SCAN": 2.9, "HSE06": 2.7, "PBEsol": 2.5}, "slopes_of_the_barrier": {"meV_per_%_of_biaxial_strain": {"(0 0 1), (0 1 0)": {"r²SCAN": -20, "HSE06": -19, "PBEsol": -18}, "(1 0 0)": {"r²SCAN": -14, "HSE06": -13, "PBEsol": -9}}, "meV_per_%_of_strain_under_uniaxial_stress": {"[1 1 0], [1 -1 0], [1 0 -1], [1 0 1]": {"r²SCAN": -10, "HSE06": -9, "PBEsol": -9}, "[0 1 1]": {"r²SCAN": 9, "HSE06": 8, "PBEsol": 12}, "[0 1 -1]": {"r²SCAN": -23, "HSE06": -21, "PBEsol": -20}}}, "classical_rates_with_an_assumed_prefactor_of_1e13_per_s": {"at_400_°C": {"log10_of_hops_per_s": {"r²SCAN": 10.0, "HSE06": 10.0, "PBEsol": 9.7}, "factor_at_1_GPa_of_pressure": {"r²SCAN": 0.73, "HSE06": 0.75, "PBEsol": 0.76}, "range_of_the_methods_in_decades": 0.4}}}, "agreement_of_the_methods": "Each of the defect's volumes and slopes has 3 methods. Of the 8 that aren't close to zero, they agree on every sign, and their range is a median 12% of the largest size.", "series_in_r²SCAN": {"hydrostatic_pressure": {"volume_change_%": [-1.5, 0.0, 1.5], "pressure_GPa": [1.36, 0.0, -1.27], "lowest_form": {"change_in_formation_energy_meV": [85, 0, -80], "mean_distance_from_Pd_to_its_4_nearest_P_Å": [2.465, 2.472, 2.479]}, "saddle": {"change_in_formation_energy_meV": [108, 0, -103], "mean_distance_from_Pd_to_its_4_nearest_Ga_Å": [2.488, 2.497, 2.505]}, "barrier_eV": [0.419, 0.395, 0.371]}, "biaxial_strain_on_(0 0 1)_unless_another_is_named": {"strain_%": [-2.0, -1.0, 0.0, 1.0, 2.0], "stress_GPa": [-3.24, -1.57, 0.0, 1.46, 2.83], "volume_change_per_unit_strain": 1.15, "lowest_form": {"change_in_formation_energy_meV": [124, 63, 0, -63, -128], "mean_distance_from_Pd_to_its_4_nearest_P_Å": [2.461, 2.467, 2.472, 2.478, 2.484]}, "saddle": {"plane": ["(1 0 0)", "(1 0 0)", null, "(0 0 1)", "(0 0 1)"], "change_in_formation_energy_meV": [148, 75, 0, -86, -180], "mean_distance_from_Pd_to_its_4_nearest_Ga_Å": [2.487, 2.492, 2.497, 2.504, 2.513]}, "barrier_eV": [0.418, 0.408, 0.395, 0.372, 0.343]}, "uniaxial_stress_along_[1 1 0]_unless_another_is_named": {"strain_%": [-1.0, 0.0, 1.0], "stress_GPa": [-1.52, 0.0, 1.45], "volume_change_per_unit_strain": 0.56, "lowest_form": {"change_in_formation_energy_meV": [26, 0, -35], "mean_distance_from_Pd_to_its_4_nearest_P_Å": [2.471, 2.472, 2.476]}, "saddle": {"direction": ["[0 1 1]", null, "[0 1 -1]"], "change_in_formation_energy_meV": [19, 0, -55], "mean_distance_from_Pd_to_its_4_nearest_Ga_Å": [2.497, 2.497, 2.501]}, "barrier_eV": [0.388, 0.395, 0.375]}}, "run_times": ["r²SCAN relaxation and search for lower states of the perfect supercell, in the DFT code (256 atoms): 176 s on 32 vCPUs (AMD EPYC).", "r²SCAN relaxation and search for lower states, in the DFT code (257 atoms): 401 s on 32 vCPUs (AMD EPYC 9755).", "r²SCAN relaxations and searches for lower states under strain of the perfect supercell, in the DFT code, 6 runs (256 atoms): 302 to 649 s each on 32 vCPUs (AMD EPYC).", "r²SCAN relaxations and searches for lower states under strain, in the DFT code (257 atoms): 3,026 s on 32 vCPUs (AMD EPYC 9755).", "r²SCAN saddle search and search for lower states, in the DFT code (257 atoms): 1,400 s on 32 vCPUs (AMD EPYC 9755).", "r²SCAN saddle searches and searches for lower states under strain, in the DFT code (257 atoms): 2,873 s on 32 vCPUs (AMD EPYC 9755).", "HSE06 relaxation and search for lower states of the perfect supercell, in the DFT code (256 atoms): 56 s on one H200.", "HSE06 relaxation and search for lower states, in the DFT code (257 atoms): 64 s on one H100.", "HSE06 saddle search and search for lower states, in the DFT code (257 atoms): 68 s on one H100.", "PBEsol relaxation and search for lower states of the perfect supercell, in the DFT code (256 atoms): 196 s on 16 vCPUs (AMD EPYC).", "PBEsol relaxation and search for lower states, in the DFT code (257 atoms): 525 s on 16 vCPUs (Intel Xeon Platinum 8488C).", "PBEsol saddle search and search for lower states, in the DFT code (257 atoms): 451 s on 16 vCPUs (AMD EPYC 9755)."]}